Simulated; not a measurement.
{"material": "amorphous Al₀.₅Sc₀.₅O₁.₀₉N₀.₂₇ on GaN", "family": "amorphous insulators on GaN and silicon carbide", "design": {"channel": "GaN", "host": "Al", "guest": "Sc", "share": 0.5, "nitrogen": 0.2}, "what": "one cell of amorphous Al₀.₅Sc₀.₅O₁.₀₉N₀.₂₇", "formula": "Al25Sc25N14O54", "method": "Quenched from the melt with the learned potential PET-MAD, which also gave the vibrations, and relaxed with its cell in r²SCAN (our DFT code). The gap with vibrations is from one snapshot, so its difference from the gap at rest is noisy. A gap is at Γ. It passes over one filled level for every 20 anions, and up to as many empty ones that are spread over fewer than ten atoms. The optical permittivity is from r²SCAN in VASP.", "check_against_measurements": {"summary": "Barriers for holes were compared with 18 photoemission values from three groups, mostly of simple oxides on GaN. A change of insulator within one group's values was 0.63 eV off, against 1.03 eV for predicting no change, but among the metal oxides alone it was hardly better than predicting no change. Barriers for electrons failed the same check (1.6 eV off, no better than no change), and oxynitrides, the interface's own dipole and the other properties are unchecked.", "properties": {"barrier for holes": {"bar": "missed, with an error in a change of 0.63 eV, where 0.5 was allowed and predicting no change gives 1.03", "least_change_taken_as_resolved": "0.65 eV"}}, "failed": {"barrier for electrons": "an error in a change of 1.63 eV, against a bar of 0.50 and 1.60 for predicting no change"}}, "known_limit": "Against 12 measured cases on GaN and SiC, ten of this method's conduction edges were within about 0.8 eV, as often high as low. MgO's was about 3 eV too low, and that of an oxide of Al and Ti 1.5 eV too high. So a change in the barrier for electrons between insulators was no better than predicting none.", "caveats": ["By our own rule, a cell is partly crystallised if its cations' strongest Bragg peak is over half a perfect crystal's. Glassy ones have 0.15 to 0.4 of it, and some lie between.", "The hybrid's gaps of these glasses can miss those of real films by about 2 eV either way. Silica's is 9.9 eV against a measured 8.9 (Afanas'ev and Stesmans, 2000), and MgO's barriers on GaN are 2.3 eV for holes and 0.1 for electrons, against a measured 1.2 and 2.8 (Supardan and colleagues, 2019)."], "quench_ps": 13.8, "partly_crystallised": false, "gap_ev": {"r2scan": 3.537, "hse06": 4.516, "dielectric_dependent_pbe0": 5.332, "dielectric_dependent_pbe0_with_vibrations": 5.24}, "cations": {"Al": {"anions_around": 4.24, "median_bond_angstrom": 1.817}, "Sc": {"anions_around": 5.64, "median_bond_angstrom": 2.125}}, "largest_force_left_ev_angstrom": 0.042, "structure_from_learned_potential": {"lattice_angstrom": [[11.256, 0.0, 0.0], [0.0, 11.256, 0.0], [0.0, 0.0, 11.256]], "sites_fractional": [["Sc", 0.0864, 0.1812, 0.4636], ["Al", 0.3035, 0.2757, 0.26], ["Sc", 0.3333, 0.0308, 0.3336], ["Al", 0.7135, 0.7058, 0.4117], ["Sc", 0.2217, 0.7185, 0.29], ["O", 0.4069, 0.7142, 0.2696], ["O", 0.9866, 0.244, 0.3324], ["O", 0.3974, 0.9327, 0.7152], ["O", 0.8917, 0.9114, 0.3359], ["Sc", 0.5061, 0.0458, 0.602], ["N", 0.7025, 0.0014, 0.1456], ["Sc", 0.4943, 0.7857, 0.4084], ["O", 0.4199, 0.1968, 0.3387], ["N", 0.8267, 0.8142, 0.06], ["Sc", 0.3797, 0.5974, 0.9025], ["Al", 0.6892, 0.8385, 0.1501], ["O", 0.5684, 0.308, 0.6946], ["Al", 0.7943, 0.1693, 0.5434], ["N", 0.4654, 0.4419, 0.8598], ["Sc", 0.0161, 0.9062, 0.4597], ["O", 0.1109, 0.7996, 0.1049], ["N", 0.819, 0.1684, 0.709], ["N", 0.1994, 0.5942, 0.9542], ["O", 0.6605, 0.7581, 0.5587], ["O", 0.2609, 0.8922, 0.2383], ["N", 0.3505, 0.1396, 0.5784], ["Sc", 0.4886, 0.536, 0.2441], ["O", 0.977, 0.6537, 0.719], ["Sc", 0.3727, 0.3042, 0.5026], ["N", 0.9357, 0.3902, 0.8276], ["O", 0.4667, 0.9967, 0.209], ["O", 0.6103, 0.5901, 0.3831], ["Sc", 0.0834, 0.5383, 0.8241], ["O", 0.4813, 0.949, 0.9484], ["O", 0.6316, 0.5354, 0.6464], ["O", 0.692, 0.327, 0.8762], ["O", 0.056, 0.7528, 0.3616], ["O", 0.1866, 0.8124, 0.5797], ["Al", 0.1834, 0.7531, 0.9718], ["Sc", 0.2798, 0.1654, 0.0262], ["O", 0.3604, 0.1906, 0.837], ["Sc", 0.8346, 0.7271, 0.6463], ["Sc", 0.0258, 0.203, 0.1582], ["Al", 0.9152, 0.3085, 0.6859], ["Al", 0.8052, 0.4313, 0.9158], ["Sc", 0.4884, 0.3666, 0.0296], ["Al", 0.6107, 0.4511, 0.7848], ["Al", 0.9432, 0.5265, 0.0945], ["Sc", 0.6819, 0.4495, 0.4853], ["O", 0.0039, 0.0094, 0.1459], ["O", 0.9613, 0.8625, 0.6317], ["O", 0.316, 0.3616, 0.6579], ["O", 0.5758, 0.7609, 0.074], ["Al", 0.5764, 0.2132, 0.3794], ["O", 0.8497, 0.6495, 0.4639], ["N", 0.2142, 0.135, 0.2073], ["Al", 0.9127, 0.3658, 0.3974], ["Al", 0.4321, 0.8476, 0.8401], ["O", 0.3377, 0.7814, 0.9553], ["O", 0.17, 0.3753, 0.8461], ["O", 0.1355, 0.0447, 0.741], ["O", 0.4065, 0.5407, 0.0772], ["Al", 0.4243, 0.3224, 0.7631], ["Al", 0.1597, 0.9743, 0.1467], ["O", 0.7784, 0.7826, 0.8022], ["Al", 0.7406, 0.3349, 0.1785], ["Al", 0.5551, 0.6763, 0.651], ["N", 0.4964, 0.1806, 0.028], ["O", 0.9434, 0.9834, 0.8854], ["O", 0.5483, 0.3473, 0.453], ["O", 0.351, 0.4323, 0.3086], ["Sc", 0.9208, 0.7822, 0.9096], ["O", 0.7071, 0.5472, 0.873], ["Sc", 0.9464, 0.038, 0.7033], ["O", 0.9272, 0.0747, 0.5161], ["Al", 0.101, 0.0212, 0.8988], ["Al", 0.0465, 0.3224, 0.9295], ["N", 0.6555, 0.1053, 0.4771], ["Sc", 0.4251, 0.8542, 0.1084], ["Sc", 0.7347, 0.994, 0.3322], ["O", 0.1591, 0.0179, 0.4498], ["O", 0.2074, 0.6347, 0.7119], ["Al", 0.0941, 0.7603, 0.6999], ["O", 0.5963, 0.4162, 0.1599], ["Al", 0.573, 0.0998, 0.1436], ["Al", 0.4859, 0.0948, 0.8935], ["O", 0.9548, 0.6081, 0.9606], ["Al", 0.2748, 0.6742, 0.5773], ["N", 0.5152, 0.7126, 0.8054], ["Al", 0.9709, 0.6181, 0.3661], ["O", 0.0561, 0.2489, 0.6324], ["O", 0.3136, 0.3245, 0.1048], ["O", 0.8152, 0.4385, 0.0721], ["O", 0.585, 0.0879, 0.7732], ["Sc", 0.8504, 0.0355, 0.0489], ["O", 0.1666, 0.56, 0.2333], ["O", 0.1034, 0.8192, 0.8507], ["Sc", 0.2263, 0.484, 0.0877], ["O", 0.4285, 0.6921, 0.5591], ["O", 0.9239, 0.6231, 0.2173], ["O", 0.0493, 0.3982, 0.0772], ["N", 0.8356, 0.3361, 0.5395], ["Sc", 0.6616, 0.711, 0.917], ["O", 0.8511, 0.2103, 0.1118], ["N", 0.0966, 0.1751, 0.9636], ["Al", 0.6766, 0.2139, 0.768], ["O", 0.2345, 0.604, 0.4465], ["O", 0.209, 0.3129, 0.4039], ["Al", 0.194, 0.474, 0.3685], ["O", 0.7865, 0.4016, 0.3161], ["O", 0.2206, 0.9842, 0.9999], ["O", 0.6477, 0.2061, 0.2429], ["Sc", 0.2618, 0.981, 0.6096], ["O", 0.0278, 0.4771, 0.403], ["Sc", 0.952, 0.8094, 0.1928], ["Sc", 0.2036, 0.2347, 0.7359], ["O", 0.4187, 0.934, 0.4665], ["N", 0.6617, 0.8236, 0.3163]]}, "structure_after_r2scan": {"lattice_angstrom": [[11.301, 0.094, 0.224], [0.094, 11.379, -0.028], [0.224, -0.028, 11.113]], "sites_fractional": [["Sc", 0.0852, 0.1797, 0.4608], ["Al", 0.3022, 0.2729, 0.2605], ["Sc", 0.3338, 0.0311, 0.3334], ["Al", 0.7132, 0.701, 0.4122], ["Sc", 0.2227, 0.717, 0.2823], ["O", 0.4082, 0.715, 0.2703], ["O", 0.9869, 0.2459, 0.3318], ["O", 0.3974, 0.9348, 0.7167], ["O", 0.8917, 0.9108, 0.3397], ["Sc", 0.5026, 0.0497, 0.6025], ["N", 0.703, 0.0001, 0.1486], ["Sc", 0.4941, 0.7863, 0.4069], ["O", 0.4196, 0.1948, 0.3373], ["N", 0.8362, 0.8199, 0.0636], ["Sc", 0.3867, 0.5992, 0.9121], ["Al", 0.6924, 0.8384, 0.1493], ["O", 0.5716, 0.3079, 0.6976], ["Al", 0.7946, 0.1693, 0.5437], ["N", 0.4633, 0.4414, 0.8634], ["Sc", 0.0182, 0.9091, 0.4586], ["O", 0.1176, 0.7981, 0.111], ["N", 0.819, 0.1685, 0.7116], ["N", 0.2045, 0.5942, 0.9486], ["O", 0.6594, 0.7557, 0.5612], ["O", 0.2643, 0.8931, 0.2369], ["N", 0.3451, 0.1427, 0.5807], ["Sc", 0.4864, 0.5341, 0.2481], ["O", 0.9718, 0.6613, 0.7227], ["Sc", 0.3685, 0.308, 0.4972], ["N", 0.9344, 0.3897, 0.8268], ["O", 0.4701, 0.9954, 0.2091], ["O", 0.6112, 0.5879, 0.3842], ["Sc", 0.0847, 0.5388, 0.8218], ["O", 0.4786, 0.949, 0.9477], ["O", 0.6236, 0.5318, 0.6442], ["O", 0.6883, 0.3279, 0.881], ["O", 0.0571, 0.7516, 0.3627], ["O", 0.1897, 0.8132, 0.5781], ["Al", 0.1835, 0.7514, 0.971], ["Sc", 0.2776, 0.167, 0.024], ["O", 0.3615, 0.1928, 0.8384], ["Sc", 0.835, 0.7344, 0.6445], ["Sc", 0.023, 0.2011, 0.1568], ["Al", 0.9139, 0.3069, 0.686], ["Al", 0.8005, 0.4302, 0.9152], ["Sc", 0.4902, 0.3638, 0.0316], ["Al", 0.6095, 0.4494, 0.7839], ["Al", 0.939, 0.5272, 0.0935], ["Sc", 0.6778, 0.4447, 0.4843], ["O", 0.0076, 0.0109, 0.148], ["O", 0.963, 0.8665, 0.6327], ["O", 0.3197, 0.364, 0.6585], ["O", 0.5807, 0.7643, 0.0733], ["Al", 0.5752, 0.2121, 0.3789], ["O", 0.8501, 0.6513, 0.465], ["N", 0.2158, 0.1334, 0.2083], ["Al", 0.9126, 0.3682, 0.3974], ["Al", 0.4292, 0.8486, 0.8412], ["O", 0.3367, 0.7825, 0.9607], ["O", 0.1684, 0.3757, 0.8442], ["O", 0.1382, 0.045, 0.7409], ["O", 0.4041, 0.5374, 0.0837], ["Al", 0.4239, 0.3248, 0.7639], ["Al", 0.1633, 0.9753, 0.1483], ["O", 0.7761, 0.7887, 0.8045], ["Al", 0.7402, 0.3345, 0.1785], ["Al", 0.5519, 0.6731, 0.6484], ["N", 0.4987, 0.1791, 0.0271], ["O", 0.9469, 0.9869, 0.886], ["O", 0.5454, 0.3451, 0.4528], ["O", 0.3535, 0.4265, 0.3157], ["Sc", 0.9217, 0.7807, 0.9053], ["O", 0.7061, 0.5459, 0.8675], ["Sc", 0.9507, 0.0427, 0.7042], ["O", 0.9296, 0.0755, 0.5142], ["Al", 0.1015, 0.0261, 0.9006], ["Al", 0.0437, 0.3239, 0.9279], ["N", 0.6563, 0.1071, 0.4772], ["Sc", 0.4264, 0.8559, 0.1105], ["Sc", 0.7332, 0.9884, 0.3357], ["O", 0.1613, 0.0181, 0.4502], ["O", 0.1973, 0.6314, 0.7024], ["Al", 0.0927, 0.7604, 0.6978], ["O", 0.5959, 0.4165, 0.1602], ["Al", 0.5747, 0.1, 0.1435], ["Al", 0.4843, 0.0929, 0.8927], ["O", 0.959, 0.6107, 0.9613], ["Al", 0.2742, 0.6735, 0.5721], ["N", 0.5137, 0.7129, 0.8055], ["Al", 0.9741, 0.6186, 0.3669], ["O", 0.0562, 0.2429, 0.6347], ["O", 0.3118, 0.3227, 0.1057], ["O", 0.8132, 0.4406, 0.0718], ["O", 0.5844, 0.0885, 0.7692], ["Sc", 0.8543, 0.0322, 0.052], ["O", 0.1702, 0.5571, 0.2313], ["O", 0.1045, 0.8155, 0.8507], ["Sc", 0.2213, 0.4788, 0.0799], ["O", 0.4273, 0.6912, 0.5581], ["O", 0.9254, 0.623, 0.2188], ["O", 0.0461, 0.4012, 0.0762], ["N", 0.8345, 0.335, 0.5416], ["Sc", 0.6582, 0.7105, 0.9117], ["O", 0.8521, 0.2103, 0.112], ["N", 0.0967, 0.1787, 0.9633], ["Al", 0.6745, 0.2133, 0.7725], ["O", 0.2344, 0.6044, 0.4417], ["O", 0.2044, 0.3123, 0.403], ["Al", 0.1944, 0.4738, 0.3681], ["O", 0.7865, 0.3987, 0.3169], ["O", 0.2195, 0.988, 0.9969], ["O", 0.6455, 0.2091, 0.2383], ["Sc", 0.2638, 0.9788, 0.6081], ["O", 0.0271, 0.4777, 0.4038], ["Sc", 0.9546, 0.8079, 0.1954], ["Sc", 0.2078, 0.2318, 0.7321], ["O", 0.4185, 0.9361, 0.4674], ["N", 0.6636, 0.8194, 0.3169]]}, "run_times": ["r²SCAN and HSE06 on the channel's crystal in our DFT code (4 atoms): 11 s on 16 vCPUs (Intel Xeon).", "melt, quench and vibrations of the glass with PET-MAD, 6 runs (118 atoms): 1,931 to 2,620 s each on 4 vCPUs (AMD EPYC).", "r²SCAN relaxation of the glass in our DFT code, 6 runs (118 atoms): 122 to 388 s each on 16 vCPUs (AMD EPYC).", "levels of the glass in our DFT code, once with HSE06 and twice with dielectric-dependent PBE0, 6 runs (118 atoms): 204 to 395 s each on 16 vCPUs (AMD EPYC, Intel Xeon).", "melt and quench of the insulator on the channel with PET-MAD, 10 runs (299 atoms): 754 to 1,615 s each on 16 vCPUs (AMD EPYC, Intel Xeon).", "r²SCAN relaxation of the stack in our DFT code, 10 runs (389 atoms): 342 to 970 s each on 16 vCPUs (Intel Xeon)."]}